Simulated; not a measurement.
{"formula": "GeAsTe2", "space_group": "Pmmm", "property": "surface energy and work function", "of": {"face": "(1 0 1)", "terminations": ["2 Te, with GeAs at 1.71 Å beneath it as cut", "GeAs, with 2 Te at 1.71 Å beneath it as cut"]}, "method": {"name": "r²SCAN+rVV10 on a slab", "program": "dft", "known_error": "In our r²SCAN tests, work functions were 0.2 eV too low on average and up to 0.7 (37 faces of 16 crystals), and five elements' mean surface energies within 21% of measurement; compounds' are untested."}, "notes": ["The surface stress is rough: in our test on one face of a metal, it went from 0.8 to 1.9 N/m with the mesh and the thickness.", "The cut breaks 10.0 As–Te (2.94 to 2.96 Å) and 10.0 Ge–Te (2.94 to 2.96 Å) bonds per nm², for the two new faces together.", "The slab's two sides differ, so its energy and stress are their means, and any pair of numbers is in the order of the terminations.", "The slab is bare and stoichiometric. A learned potential (PET-OMat) chose its cut and starting positions, from which r²SCAN+rVV10 relaxed it, with its middle held. A reconstruction may have been missed, and no other thickness was tried.", "The values leave out spin–orbit coupling."], "caution": "Some of these results are doubtful; see the notes after them.", "values": {"mean_surface_energy_J_per_m2": 0.24, "work_function_eV": [4.67, 4.52], "mean_tensile_surface_stress_averaged_over_directions_N_per_m": 0.9, "outer_atoms_move_out_from_slab_middle_A": [{"Te": -0.03}, {"As": 0.63, "Ge": 0.51}]}, "structure": {"cell": {"a": 4.137, "b": 4.186, "c": 5.913}, "sites": [["Ge", "1a", 0, 0, 0], ["As", "1h", 0.5, 0.5, 0.5], ["Te", "1c", 0, 0, 0.5], ["Te", "1f", 0.5, 0.5, 0]], "relaxed_in": "r²SCAN+rVV10", "starting_structure": "a calculated one from the Alexandria database", "slab": {"atoms": 20, "thickness_A": 17.1, "surface_cell": {"a": 4.14, "b": 7.24, "gamma": 90.0}}}, "ground_state": {"method": "r²SCAN+rVV10", "program": "dft", "energy_above_hull_meV_per_atom": 109, "magnetic_order": "none"}, "notes_on_the_results": {"notes": ["Relaxing forms new Ge–As bonds of 2.61 Å.", "It moves Ge atoms by up to 1.5 Å, so the values are of a face that has rearranged, and may no longer end as it was cut.", "The atoms of so soft a crystal can stay where the learned potential left them, with forces under the limit, so the outer atoms' moves are unsure.", "The remaining notes are on the crystal's structure and ground state.", "The crystal's structure is within 0.1 Å of space group P4/mmm.", "The crystal's relaxation began in space group Pmm2 with 4 atoms in the primitive cell, and ended within 0.03 Å of the higher symmetry of space group Pmmm."]}, "run_times": {"this_property": ["The learned potential PET-OMat, first guess at the structure, which DFT may not use (4 atoms): 7 s on 4 vCPUs (AMD EPYC).", "The learned potential PET-OMat, screening and relaxations of candidate slabs, 3 runs (at most 112 atoms): from 34 s (1 face) to 4.2 min (13 faces) on 16 vCPUs (AMD EPYC), summing to 5.4 min.", "r²SCAN+rVV10 relaxation in a fixed cell, 5 runs (cell with vacuum): from 22 s (12 atoms, 81 k-points, 6 steps) to 3.5 min (48 atoms, 21 k-points, 8 steps) on 16 vCPUs (AMD EPYC), summing to 9.6 min.", "r²SCAN+rVV10 single point, 3 runs: from 68 s (4 atoms, 2,128 k-points) to 5.0 min (20 atoms, 112 k-points, cell with vacuum) on 4 vCPUs (Intel Xeon 6975P-C), summing to 9.4 min.", "r²SCAN+rVV10 single point, 5 runs: from 9 s (4 atoms, 2,002 k-points) to 2.2 min (48 atoms, 50 k-points, cell with vacuum) on 16 vCPUs, summing to 5.0 min.", "r²SCAN+rVV10 single point (48 atoms, 50 k-points, cell with vacuum): 7 s on one H100 GPU.", "Together these used 6.0 vCPU-hours and 7 s of an H100.", "These runs were for 5 cuts of its faces together."]}}